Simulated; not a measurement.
{"formula": "Cs6TiS4", "space_group": "P6_3mc", "property": "orbital make-up of the electronic states", "method": {"name": "r²SCAN+rVV10, with Löwdin's projections of the states", "program": "our DFT code", "known_error": "In our tests on 61 crystals, our DFT code and VASP agreed within 0.05 eV on a centre and 1 point on a share nine times in ten, but another choice of orbitals often changes a share by 10 to 60% of itself, and typically moves a centre by 0.1 eV, or by 0.3 for an early metal's d and 0.7 for a metal's p."}, "notes": ["Our DFT code projects the states on free atoms' orbitals, made orthogonal by Löwdin's method, and our own script averages over energy, so counts and shares are approximate.", "A shell's centre is the mean energy of the middle 80% of its filled states, over all its element's atoms, and its marks are the means around their 10% and 90% points. Its count includes its share of the bonds, so a formally empty shell has one too.", "Energies are from the valence-band top, and states are counted down to −17 eV. A shell may have gaps between its marks, so its centre is a mean and needn't be a level. Weight in a distant band can pull a mark far out, and the centre too.", "The shares of the highest filled and the lowest empty state are means over any states that are degenerate with them. Those within 0.3 eV can differ, since a flatter band nearby can outweigh that state.", "The empty d shell of Cs isn't projected on, so the other atoms' shares take in part of that weight.", "These states are calculated without spin–orbit coupling, which would split Cs 5p.", "The remaining notes are on the crystal's structure and ground state.", "r²SCAN+rVV10 can choose the wrong magnetic order, or give one to a crystal that really has none."], "caution": "Some of these results are doubtful; see the notes after them.", "values": {"filled_shells": {"Cs 5p": {"electrons_per_atom": 6.0, "centre_eV": -10.77, "lower_mark_eV": -11.3, "upper_mark_eV": -10.4}, "Ti 3d": {"electrons_per_atom": 2.7, "centre_eV": -2.82, "lower_mark_eV": null, "upper_mark_eV": -0.1}, "S 3p": {"electrons_per_atom": 5.2, "centre_eV": -3.54, "lower_mark_eV": -4.2, "upper_mark_eV": -2.9}}, "shares_within_0.3_eV_of_the_valence_band_top_percent": {"Ti 3d": 41, "S 3p": 9, "the rest": 50}, "shares_within_0.3_eV_of_the_conduction_band_bottom_percent": {"Ti 3d": 50, "S 3p": 9, "the rest": 41}, "shares_of_the_highest_filled_state_percent": {"Ti 3d": 30, "S 3p": 9, "the rest": 61}, "shares_of_the_lowest_empty_state_percent": {"Ti 3d": 55, "S 3p": 7, "the rest": 38}}, "structure": {"cell": {"a": 10.766, "c": 8.303}, "sites": [["Cs", "6c", 0.1369, 0.8631, 0], ["Cs", "6c", 0.4671, 0.5329, 0.3064], ["Ti", "2b", "1/3", "2/3", 0.7069], ["S", "2b", "1/3", "2/3", 0.9936], ["S", "6c", 0.2127, 0.7873, 0.6125]], "relaxed_in": "r²SCAN+rVV10", "starting_structure": "a calculated one from the Alexandria database"}, "ground_state": {"method": "r²SCAN+rVV10", "program": "our DFT code", "energy_above_hull_meV_per_atom": 32, "magnetic_order": "antiferromagnetic"}, "notes_on_the_results": {"notes": ["Part of Ti 3d lies far down, among the s bands, which pull its lower mark down to −6.4 eV, so that isn't given as a value.", "The highest energy at which Cs 5p holds most of the states is −10.28 eV, and the next band begins 5.55 eV above that.", "The rest of the states lies in shells that aren't named, such as most elements' outer s, or in no orbital, as between the atoms. At the valence-band top and conduction-band bottom it is so large that the named shells are a poor description. Most metals' empty p shells aren't projected on, so their neighbours' counts and shares take in part of that weight.", "The remaining notes are on the crystal's structure and ground state.", "A distortion to a lower symmetry strains the crystal by up to 0.4% and shifts atoms by up to 0.07 Å, which is averaged out in the structure that is given.", "Calculated moments can open a gap as narrow as this crystal's in one that is really a metal, as r²SCAN's do in TaSe₂, though a real gap may also be wider."]}, "run_times": {"this_property": ["Our DFT code, r²SCAN+rVV10 single point with density of states, 2 runs (44 atoms, 105-point k-mesh for the density of states, spin-polarised): 27 min (36 k-points) and 59 min (60 k-points) on 16 vCPUs."]}}